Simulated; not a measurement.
{"formula": "LaSiF7", "space_group": "P2_1/m", "property": "band gap under pressure", "method": {"name": "r²SCAN, from cells of slightly less and more volume with the shape and atoms relaxed, at 0 K", "program": "dft", "known_error": "In our tests of r²SCAN on nine mostly stiff crystals without moments, the gap's dE/d ln V was on average 1.0 eV from the measured one and its dE/dP 7 meV per GPa, though a soft crystal's error per GPa can be many times that."}, "notes": ["The remaining notes are on the crystal's structure and ground state.", "The gap of a halide in r²SCAN is typically 25 to 35% too narrow, by our tests."], "caution": "Some of these results are doubtful; see the notes after them.", "structure": {"cell": {"a": 6.22, "b": 4.983, "c": 7.948, "beta": 101.75}, "sites": [["La", "2e", 0.1689, 0.25, 0.1838], ["Si", "2e", 0.3025, 0.25, 0.7155], ["F", "2e", 0.2628, 0.25, 0.4991], ["F", "2e", 0.343, 0.25, 0.9341], ["F", "2e", 0.8862, 0.25, 0.9368], ["F", "4f", 0.108, 0.0121, 0.7067], ["F", "4f", 0.498, 0.0136, 0.7255]], "relaxed_in": "r²SCAN", "starting_structure": "a guess, made by putting other elements into another crystal's structure, and relaxing or resizing it with learned potentials"}, "values": {"gap_slope_with_pressure_meV_per_GPa": 62.0, "gap_slope_with_log_volume_eV": -4.99, "least_direct_gap_slope_with_log_volume_eV": -4.99, "hydrostatic_bulk_modulus_GPa": 80.5}, "ground_state": {"method": "r²SCAN", "program": "dft", "energy_above_hull_meV_per_atom": 0, "band_gap_eV": 6.82, "magnetic_order": "none"}, "notes_on_the_results": {"notes": ["With 2% less and more volume (steps of 0.02 in ln V), and the shape and atoms relaxed, the pressure changes by +1.70 and −1.52 GPa, which is a bulk modulus of 80.5 GPa. Each 1% of volume changes a by 0.20%, b by 0.47% and c by 0.33%, and the angles too.", "The r²SCAN gap changes by +96 meV when squeezed and by −103 meV when stretched, so dE/d ln V is −4.99 eV and dE/dP is 62.0 meV per GPa.", "The gap stays direct, so the least direct gap has nearly the same slope.", "Its elastic constants give a hydrostatic bulk modulus of 72.4 GPa instead, so the modulus and any slopes are rough."]}, "run_times": {"this_property": ["r²SCAN relaxation in a fixed cell, 9 runs (18 atoms, 150 k-points): from 11 s (2 steps) to 29 s (6 steps) on 16 vCPUs (AMD EPYC), summing to 2.5 min.", "r²SCAN single point with band energies, 3 runs (18 atoms): from 7 s (48 k-points, bands at 45 k-points) to 8 s (40 k-points, bands at 60 k-points) on 16 vCPUs (AMD EPYC), summing to 22 s.", "Together these used 46 vCPU-minutes."]}}